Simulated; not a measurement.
{"formula": "W4Cr5", "space_group": "I4/mmm", "property": "electric field gradients and quadrupole couplings", "method": {"name": "r²SCAN", "program": "dft", "known_error": "In our tests on 74 crystals, none a known magnet or with a U, 83 quadrupole couplings lay typically 10% from the measured ones, but small ones can be far off, and in four salts with nearly degenerate d orbitals Fe's Mössbauer splittings were mostly 1.6 to 3 times too large."}, "notes": ["The gradients are for atoms at rest. Vzz is the tensor's principal value of largest size. A coupling is the size of eQVzz/h, for the isotope's tabulated quadrupole moment Q (Stone, IAEA, INDC(NDS)-0833, 2021). A site's number counts its element's sites in the structure's order.", "Spin–orbit coupling is left out, which can move the gradients at and beside W. In our tests it moved some heavy elements' by next to nothing, and Bi's in Bi₂Se₃ by over half.", "We haven't compared a gradient at W with measurement, so the known error doesn't cover it.", "The gradients are those of the magnetic state, whose order, uneven filling of the orbitals or slight distortion can give a site a gradient or an asymmetry that the structure's symmetry forbids. Where it makes a site's atoms differ, the largest is given. An NQR line leaves out the hyperfine field of that order, which would split it.", "The remaining notes are on the crystal's structure and ground state.", "r²SCAN puts the magnetic metals Cr, Fe and Co too low in energy beside many of their compounds, so one that has been made can seem unstable, most of all where that element is among its competing phases.", "r²SCAN can give a metal moments that are too large, or that the real one lacks, and can choose the wrong order.", "r²SCAN's large moments on Cr made several metals' volumes over 5% too large in our tests."], "caution": "Some of these results are doubtful; see the notes after them.", "values": {"sites": {"W": {"Vzz_1e21_V_per_m2": -6.2, "asymmetry": 0.09}, "Cr1": {"Vzz_1e21_V_per_m2": 2.74, "asymmetry": 0.0, "Vzz_axis": "along c", "isotope": "53Cr", "quadrupole_coupling_size_MHz": 9.95, "highest_NQR_line_MHz": 4.98}, "Cr2": {"Vzz_1e21_V_per_m2": -1.73, "asymmetry": 0.11, "Vzz_axis": "at right angles to c", "isotope": "53Cr", "quadrupole_coupling_size_MHz": 6.27, "highest_NQR_line_MHz": 3.14}}}, "structure": {"cell": {"a": 9.12, "c": 3.053}, "sites": [["W", "8i", 0.328, 0, 0], ["Cr", "2a", 0, 0, 0], ["Cr", "8h", 0.3347, 0.3347, 0]], "relaxed_in": "r²SCAN", "starting_structure": "a calculated one from the Alexandria database"}, "ground_state": {"method": "r²SCAN", "program": "dft", "energy_above_hull_meV_per_atom": 160, "magnetic_order": "antiferromagnetic"}, "notes_on_the_results": {"notes": ["By Löwdin's projections, Cr1's d orbitals hold 4.98 electrons, and dxy + dx²−y² − (dxz + dyz)/2 − dz² is +0.04, with z along the axis of Vzz; Cr2's d orbitals hold 5.12 electrons, and dxy + dx²−y² − (dxz + dyz)/2 − dz² is −0.06, with z along the axis of Vzz. These counts move charge from anions to cations, so they compare only between sites with like neighbours, and to about 0.03 electron. A positive imbalance makes Vzz more positive, but uneven p orbitals, which aren't counted, often outweigh it.", "At W, a coarser mesh of k-points may change the gradient by up to a quarter, or by 0.04 × 10²¹ V/m² where it is small."]}, "run_times": {"this_property": ["r²SCAN single point with electric field gradients, 2 runs (18 atoms, spin-polarised): 50 s (352 k-points) and 71 s (700 k-points) on 16 vCPUs (Intel Xeon).", "r²SCAN single point (18 atoms, 352 k-points, spin-polarised): 87 s on 16 vCPUs (Intel Xeon).", "Together these used 55 vCPU-minutes."]}}